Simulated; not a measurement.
{"formula": "YZnIn", "space_group": "P6_3mc", "property": "optical response and colour of a metal", "method": {"name": "r²SCAN", "program": "dft", "known_error": "In our tests on 21 metals, its reflectance near 633 nm missed the measured one by 4 percentage points in the median, but by 19 to 28 in copper, TiN and AuAl₂, and in an earlier test by 38 in VN."}, "notes": ["The spectrum is that of independent particles, without local fields or spin–orbit coupling. The free electrons' damping isn't calculated, but taken as 0.1 eV. The transitions between bands are smeared by 0.1 eV, and their lifetimes, which would smooth peaks and dips, are left out.", "A reflectance is a flat surface's at normal incidence, and the colour is that of its mirror reflection in daylight. They and ε are means over polarisations. The film is free-standing and has that mean ε, and the sunlight is AM1.5G. The sphere is far smaller than the wavelength, and a value for a range is a mean over photon energy. The dip is the lowest clear local minimum from 390 to 750 nm, and its place is only rough.", "The lowest plasmon is taken as the first energy at which ε₁ rises through zero with an ε₂ under 2, or under 5 if that zero is sharp. The strongest peak of energy loss can lie far higher. Over 8 eV ε₁ often grazes zero, so the plasmon can be many eV wide, and another zero could have counted. Its energy hasn't been tested against measurement."], "structure": {"cell": {"a": 4.618, "c": 7.343}, "sites": [["Y", "2a", 0, 0, 0], ["Zn", "2b", "1/3", "2/3", 0.1923], ["In", "2b", "1/3", "2/3", 0.776]], "relaxed_in": "r²SCAN", "starting_structure": "a guess, made by putting other elements into another crystal's structure, and relaxing or resizing it with learned potentials"}, "values": {"unscreened_plasma_energy_of_free_electrons_eV": 2.36, "least_unscreened_plasma_energy_over_polarisations_eV": 1.52, "polarisation_of_plasmon_and_onset": "across c", "lowest_plasmon_eV": 12.85, "interband_onset_eV": null, "reflectance_percent": {"450 nm": 46, "550 nm": 51, "633 nm": 57, "650 nm": 59}, "permittivity_at_633_nm": {"ε1": -4.1, "ε2": 21}, "dip_in_reflectance": {"wavelength_nm": 410, "reflectance_percent": 46}, "interband_ε2": {"0.5 eV": 3.4, "0.75 eV": 2.9, "1 eV": 31, "1.25 eV": 26, "1.5 eV": 51, "2 eV": 20, "3 eV": 14, "5 eV": 7.6}, "plasmonic_quality_−ε1/ε2_at_633_nm": 0.2, "colour_CIELAB": {"L*": 77, "a*": 3, "b*": 5, "C*": 6}, "sunlight_absorbed_by_an_opaque_piece_percent": 45, "daylight_through_a_10_nm_film_percent": 27, "width_of_hyperbolic_range_eV": 0.06, "absorption_of_a_small_sphere_in_water_um2_per_um3": {"400 to 700 nm": 15, "700 to 1350 nm": 3.0}, "mean_interband_ε2_from_800_to_2500_nm": 22}, "ground_state": {"method": "r²SCAN", "program": "dft", "energy_above_hull_meV_per_atom": 0, "magnetic_order": "none"}, "notes_on_the_results": {"notes": ["The free electrons' plasma energy is 2.36 eV (2.7 across c and 1.5 along c). The plasmon is given for light polarised across c, where the crystal conducts best. That polarisation's ε₁ first rises through zero at 0.47 eV, but with an ε₂ of 12 that is too damped to count as a plasmon. The lowest zero that is sharp, or has little loss, is the plasmon at 12.85 eV.", "Up to 8 eV, the mean ε₂ of the transitions between bands has local peaks of 52 at 1.5 eV and 17 at 3.8 eV. For light polarised across c, the ε₂ of the transitions between bands is already over 1 at 0.3 eV, the lowest energy that is looked at, so no onset is given. A clear window, in which it stays under 1 just above the plasmon, is looked for only where the plasmon lies under 5 eV.", "At 633 nm, by axis, ε is 0.27 + 18i across c and −13 + 26i along c. Depending on the polarisation, it reflects 52% across c and 68% along c, a contrast of 16 points.", "The absorption of a small sphere of it in water has no strong, clear peak between 0.5 and 5 eV, but rises to 73 μm² per μm³ by 5 eV. The sphere's plasmon needs ε₁ near −3.5 and a small ε₂.", "From 0.31 eV to 0.37 eV the crystal is hyperbolic: ε₁ is negative for one polarisation and positive for another, and in both larger in size than ε₂. The loss matters least at 0.32 eV, where ε is −34 + 25i across c and 10 + 7.5i along c. Its lower end is set by the positive ε₁, and just beyond it ε is 7.8 + 8.8i along c. Its upper end is set by the negative ε₁, and just beyond it ε is −16 + 17i across c."]}, "run_times": {"this_property": ["r²SCAN single point with independent-particle optics (6 atoms, 600 k-points, 49 empty bands, k·p interpolation between the k-points): 21 min on 4 vCPUs (AMD EPYC)."]}}